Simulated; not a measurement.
{"material": "amorphous Sc₀.₉Ta₀.₁O₁.₃₇N₀.₁₅ on monolayer WSe₂", "family": "amorphous insulators on monolayer channels", "design": {"channel": "WSe2", "host": "Sc", "guest": "Ta", "share": 0.1, "nitrogen": 0.1}, "what": "one periodic stack of amorphous Sc₀.₉Ta₀.₁O₁.₃₇N₀.₁₅ and monolayer WSe₂, with two interfaces", "formula": "Sc45Ta5W12H8N8O72Se24", "method": "A stack is periodic, with one perfect trigonal prismatic sheet of 12 formula units between the two faces of a film of the insulator. The film was melted and quenched alone by the learned potential PET-MAD, with every mass set to 25 u, and four hydrogens on each face, which extra anions balance (two H₂O in an oxide). Restraints kept it within 21 Å, the anions apart, and each hydrogen on an anion near its face. That potential, with D3's dispersion, laid the sheet on the film and set the stack's height. Then r²SCAN+rVV10 relaxed its atoms for up to about eight steps at Γ, and r²SCAN at one other k-point lined up the sheet and the film's middle by the potentials at their atoms. The insulator's edges are medians over 6 cells of the glass alone, which PET-MAD quenched and r²SCAN relaxed. They are from PBE0 with 1/ε∞ of exact exchange, in one snapshot of PET-MAD's zero-point and 300 K vibrations. The sheet is cut from the 2H crystal, as r²SCAN+rVV10 relaxes that. Its edges are the free sheet's in HSE06, each moved as spin–orbit coupling moves r²SCAN's. The code is our DFT code, but for the crystal, the spin–orbit shifts and the glass's ε∞, which are VASP's.", "check_against_measurements": {"summary": "This method failed its check, against 20 barriers for holes by photoemission on MoS₂ and WS₂ of one or more layers. A change of insulator was 1.31 eV off (root mean square), where 0.5 was allowed and predicting no change gives 1.28. The values were 1.0 eV off, and the worst, one each of TiO₂ and ZnO, 2.5 eV. Three changes of channel on silica were 0.95 eV off, against 0.57. Six conduction edges by internal photoemission were from 0.4 eV too low to 1.4 eV too high. These figures are from before hydrogen was tethered to the anions in the melt. The channel's gap, which the barrier for electrons subtracts, is unchecked, as are the density, the permittivity and the bonds.", "properties": {}}, "caveats": ["The barriers rest on the dipoles of the film's faces, which the potential and the assumed amount of hydrogen set, and the standard errors leave that out. The potential feels no long-range field, and nothing keeps a film unpolarised. So a stack's barriers are for the film's middle, between faces whose own can differ by 2 eV. An insulator that is grown on a sheet may meet it quite differently, and its screening of the sheet's gap isn't included.", "A stack has a gap if r²SCAN gives it over 0.3 eV at its one k-point. The others are averaged in, and the mean is unsound if they are the majority.", "By our own rule, a cell is partly crystallised if its cations' strongest Bragg peak is over half a perfect crystal's. Glassy ones have 0.15 to 0.4 of it, and some lie between.", "The hybrid's gaps of these glasses can miss those of real films by about 2 eV either way. Silica's is 9.9 eV against a measured 8.9 (Afanas'ev and Stesmans, 2000).", "The quick quench leaves defects in some films, such as molecules of water, or silicon with under four anions."], "this_stack": {"electron_barrier_ev": 1.749, "hole_barrier_ev": 1.336, "r2scan_gap_at_one_k_point_ev": 1.987}, "mean_of_all_stacks": {"electron_barrier_ev": 1.68, "hole_barrier_ev": 1.401, "percent_with_a_gap": 100.0}, "partly_crystallised": false, "strongest_bragg_peak_of_the_cations": 0.212, "closest_pair_across_without_hydrogen": {"atoms": "Se–O", "angstrom": 2.98}, "hydrogens_on_no_anion": 0, "oxygens_with_two_or_more_hydrogens": 1, "quench_ps": 14.7, "structure_from_learned_potential": {"lattice_angstrom": [[11.424, 0.0, 0.0], [-5.712, 9.894, 0.0], [0.0, 0.0, 24.071]], "sites_fractional": [["W", 0.1263, 0.6411, 0.057], ["Se", 0.7918, 0.3045, 0.988], ["Se", 0.7895, 0.3034, 0.1263], ["W", 0.2925, 0.9726, 0.0566], ["Se", 0.9586, 0.6388, 0.9881], ["Se", 0.9589, 0.6407, 0.1247], ["W", 0.1262, 0.1391, 0.0573], ["Se", 0.7924, 0.8058, 0.9878], ["Se", 0.7922, 0.8058, 0.1262], ["W", 0.2932, 0.4713, 0.0575], ["Se", 0.9593, 0.1386, 0.9878], ["Se", 0.959, 0.1377, 0.1271], ["W", 0.4592, 0.8063, 0.0564], ["Se", 0.1227, 0.4689, 0.991], ["Se", 0.1231, 0.4712, 0.1252], ["W", 0.4592, 0.306, 0.0571], ["Se", 0.1266, 0.9736, 0.9876], ["Se", 0.1269, 0.973, 0.1264], ["W", 0.626, 0.639, 0.057], ["Se", 0.2929, 0.3059, 0.988], ["Se", 0.293, 0.3057, 0.1267], ["W", 0.7928, 0.9726, 0.0572], ["Se", 0.4583, 0.6378, 0.9879], ["Se", 0.4591, 0.6404, 0.1252], ["W", 0.6253, 0.138, 0.0569], ["Se", 0.2925, 0.8055, 0.987], ["Se", 0.2935, 0.8066, 0.126], ["W", 0.7911, 0.4709, 0.0569], ["Se", 0.4597, 0.1398, 0.9878], ["Se", 0.4588, 0.1386, 0.1259], ["W", 0.9599, 0.8079, 0.0569], ["Se", 0.6261, 0.4723, 0.9879], ["Se", 0.6258, 0.4725, 0.1262], ["W", 0.9547, 0.3009, 0.0578], ["Se", 0.6267, 0.9724, 0.9876], ["Se", 0.6253, 0.9718, 0.1261], ["Sc", 0.1849, 0.9626, 0.5358], ["Sc", 0.1517, 0.0505, 0.692], ["Sc", 0.2045, 0.3089, 0.7509], ["O", 0.2489, 0.1524, 0.7655], ["Sc", 0.2086, 0.7003, 0.5121], ["O", 0.5821, 0.9608, 0.2799], ["Sc", 0.3406, 0.756, 0.8453], ["O", 0.2993, 0.6894, 0.7684], ["O", 0.3504, 0.3692, 0.4273], ["N", 0.4423, 0.0815, 0.3134], ["O", 0.5898, 0.7388, 0.5612], ["Sc", 0.0508, 0.0903, 0.4751], ["Sc", 0.2443, 0.5929, 0.6377], ["Sc", 0.6009, 0.1171, 0.6599], ["O", 0.2356, 0.1561, 0.5204], ["O", 0.8722, 0.485, 0.5297], ["O", 0.5406, 0.309, 0.3952], ["N", 0.8617, 0.6507, 0.6544], ["O", 0.2931, 0.903, 0.4826], ["O", 0.2564, 0.1004, 0.4065], ["O", 0.894, 0.4255, 0.6583], ["O", 0.5231, 0.8017, 0.8265], ["O", 0.3927, 0.4716, 0.7535], ["Sc", 0.9778, 0.5893, 0.6085], ["Sc", 0.2728, 0.4526, 0.4765], ["O", 0.2597, 0.5298, 0.242], ["Sc", 0.5565, 0.5552, 0.5475], ["Ta", 0.6852, 0.6955, 0.2931], ["O", 0.8064, 0.4261, 0.8696], ["N", 0.36, 0.9493, 0.8121], ["O", 0.5827, 0.5028, 0.62], ["O", 0.3421, 0.4463, 0.5596], ["O", 0.1248, 0.5306, 0.5642], ["O", 0.0988, 0.9527, 0.6139], ["O", 0.994, 0.8504, 0.3659], ["Sc", 0.9578, 0.5329, 0.7321], ["O", 0.5881, 0.8867, 0.7137], ["O", 0.7255, 0.1591, 0.8463], ["Sc", 0.6801, 0.3178, 0.5334], ["O", 0.1726, 0.4244, 0.6842], ["Sc", 0.5927, 0.5027, 0.4242], ["O", 0.3914, 0.3366, 0.3046], ["Sc", 0.3786, 0.5259, 0.306], ["Sc", 0.4002, 0.2197, 0.4624], ["O", 0.7841, 0.1336, 0.6678], ["Ta", 0.396, 0.1038, 0.7703], ["Sc", 0.6692, 0.0951, 0.4483], ["Sc", 0.4148, 0.4374, 0.6644], ["Sc", 0.2134, 0.7991, 0.7475], ["O", 0.5993, 0.9132, 0.4842], ["Sc", 0.7202, 0.1617, 0.3025], ["O", 0.3211, 0.6519, 0.4556], ["O", 0.7958, 0.8866, 0.2946], ["O", 0.5409, 0.6237, 0.2466], ["O", 0.5668, 0.4015, 0.5001], ["O", 0.3884, 0.6953, 0.3459], ["Sc", 0.8921, 0.8191, 0.6145], ["Ta", 0.5141, 0.2679, 0.3198], ["O", 0.0783, 0.4362, 0.4414], ["O", 0.7693, 0.8739, 0.4105], ["Sc", 0.719, 0.3224, 0.802], ["N", 0.016, 0.1345, 0.3956], ["O", 0.792, 0.2108, 0.516], ["O", 0.1075, 0.2824, 0.5039], ["Sc", 0.1667, 0.8894, 0.4103], ["O", 0.1819, 0.3971, 0.3361], ["O", 0.7925, 0.5658, 0.4136], ["Sc", 0.8195, 0.9881, 0.71], ["O", 0.6421, 0.2755, 0.613], ["O", 0.7903, 0.0149, 0.7892], ["O", 0.2432, 0.2419, 0.6567], ["Sc", 0.5624, 0.456, 0.773], ["O", 0.5237, 0.9471, 0.3927], ["O", 0.0866, 0.6845, 0.4418], ["Sc", 0.9864, 0.367, 0.5209], ["O", 0.7768, 0.9108, 0.6288], ["O", 0.0038, 0.1738, 0.7305], ["Ta", 0.4321, 0.9105, 0.3266], ["O", 0.5183, 0.2766, 0.8128], ["N", 0.6987, 0.34, 0.2957], ["Ta", 0.9171, 0.9558, 0.359], ["O", 0.3473, 0.7801, 0.5833], ["O", 0.9445, 0.9064, 0.7058], ["O", 0.5735, 0.6118, 0.3549], ["Sc", 0.0619, 0.4281, 0.2705], ["O", 0.9178, 0.2484, 0.2888], ["Sc", 0.2178, 0.2285, 0.3588], ["O", 0.56, 0.6371, 0.4643], ["O", 0.2385, 0.8089, 0.3503], ["N", 0.1421, 0.6816, 0.6713], ["Sc", 0.2391, 0.8662, 0.6299], ["O", 0.084, 0.0819, 0.3025], ["Sc", 0.9859, 0.2982, 0.3782], ["O", 0.2184, 0.5672, 0.8703], ["Sc", 0.4837, 0.6876, 0.7507], ["O", 0.3617, 0.0263, 0.5817], ["O", 0.5993, 0.0011, 0.5962], ["O", 0.0846, 0.7521, 0.5558], ["Sc", 0.5107, 0.7591, 0.4191], ["O", 0.9049, 0.3435, 0.7634], ["O", 0.4333, 0.6366, 0.6649], ["N", 0.7597, 0.4878, 0.7511], ["O", 0.0208, 0.7144, 0.7705], ["Sc", 0.9174, 0.6654, 0.4845], ["O", 0.5434, 0.1494, 0.486], ["Sc", 0.5603, 0.8152, 0.6269], ["Sc", 0.9231, 0.2066, 0.8061], ["O", 0.8871, 0.0091, 0.5245], ["Sc", 0.8438, 0.5197, 0.3395], ["O", 0.9139, 0.4744, 0.2358], ["O", 0.8006, 0.7105, 0.5333], ["O", 0.1237, 0.3209, 0.8251], ["O", 0.0424, 0.9008, 0.4742], ["O", 0.7966, 0.6244, 0.2851], ["Sc", 0.46, 0.9652, 0.5352], ["Sc", 0.6021, 0.9825, 0.7905], ["O", 0.5098, 0.3522, 0.7038], ["Sc", 0.6964, 0.4435, 0.6646], ["N", 0.2976, 0.9856, 0.7021], ["Sc", 0.8479, 0.7092, 0.7375], ["O", 0.9941, 0.2485, 0.597], ["O", 0.6553, 0.6674, 0.7557], ["Sc", 0.1824, 0.6196, 0.3881], ["O", 0.7793, 0.1973, 0.3828], ["Sc", 0.1846, 0.2634, 0.5794], ["Sc", 0.8091, 0.0835, 0.5825], ["Sc", 0.7298, 0.8308, 0.4991], ["O", 0.0144, 0.5023, 0.339], ["Sc", 0.969, 0.3008, 0.677], ["O", 0.5811, 0.137, 0.744], ["H", 0.9159, 0.538, 0.2085], ["H", 0.103, 0.0403, 0.2718], ["H", 0.8148, 0.4148, 0.2515], ["H", 0.3087, 0.5743, 0.2086], ["H", 0.1631, 0.4138, 0.8417], ["H", 0.7151, 0.1774, 0.8846], ["H", 0.1796, 0.5344, 0.9064], ["H", 0.8645, 0.5222, 0.8711]]}, "structure_after_r2scan": {"lattice_angstrom": [[11.424, 0.0, 0.0], [-5.712, 9.894, 0.0], [0.0, 0.0, 24.071]], "sites_fractional": [["W", 0.0699, 0.6098, 0.0502], ["Se", 0.7352, 0.2756, 0.9816], ["Se", 0.7346, 0.2752, 0.1206], ["W", 0.2366, 0.9443, 0.0504], ["Se", 0.9024, 0.6099, 0.9813], ["Se", 0.9032, 0.6116, 0.1187], ["W", 0.0706, 0.111, 0.0503], ["Se", 0.7369, 0.7769, 0.9805], ["Se", 0.7371, 0.7772, 0.1201], ["W", 0.2371, 0.4431, 0.05], ["Se", 0.9029, 0.1101, 0.981], ["Se", 0.9027, 0.1086, 0.1202], ["W", 0.4035, 0.7769, 0.0496], ["Se", 0.0665, 0.4395, 0.9823], ["Se", 0.0702, 0.4424, 0.1196], ["W", 0.4035, 0.2772, 0.0504], ["Se", 0.0703, 0.9445, 0.9807], ["Se", 0.0703, 0.9445, 0.1199], ["W", 0.5718, 0.6103, 0.0504], ["Se", 0.2372, 0.277, 0.9805], ["Se", 0.2371, 0.2774, 0.1199], ["W", 0.7362, 0.9427, 0.0503], ["Se", 0.405, 0.6094, 0.9808], ["Se", 0.4045, 0.611, 0.1184], ["W", 0.5689, 0.1092, 0.0508], ["Se", 0.2361, 0.7777, 0.9809], ["Se", 0.2372, 0.7769, 0.1194], ["W", 0.7359, 0.4424, 0.0506], ["Se", 0.4034, 0.1104, 0.9808], ["Se", 0.4026, 0.1103, 0.1201], ["W", 0.9036, 0.7785, 0.0502], ["Se", 0.5707, 0.4432, 0.9807], ["Se", 0.57, 0.4433, 0.1202], ["W", 0.9008, 0.2746, 0.0513], ["Se", 0.5704, 0.9442, 0.9805], ["Se", 0.5693, 0.9422, 0.1198], ["Sc", 0.1993, 0.9704, 0.5379], ["Sc", 0.1664, 0.0611, 0.6951], ["Sc", 0.2204, 0.3204, 0.7535], ["O", 0.2666, 0.1631, 0.7678], ["Sc", 0.2231, 0.7088, 0.5147], ["O", 0.6009, 0.9617, 0.2842], ["Sc", 0.3556, 0.7662, 0.8481], ["O", 0.3122, 0.6954, 0.7723], ["O", 0.3648, 0.3758, 0.4286], ["N", 0.4677, 0.0898, 0.3146], ["O", 0.6032, 0.7461, 0.5623], ["Sc", 0.0626, 0.0964, 0.4769], ["Sc", 0.2586, 0.6006, 0.6398], ["Sc", 0.616, 0.1237, 0.6627], ["O", 0.25, 0.1635, 0.5212], ["O", 0.887, 0.4929, 0.5317], ["O", 0.5549, 0.3156, 0.396], ["N", 0.8765, 0.6588, 0.6566], ["O", 0.3071, 0.9108, 0.4848], ["O", 0.2748, 0.1081, 0.4068], ["O", 0.9108, 0.4347, 0.6607], ["O", 0.5369, 0.8099, 0.8291], ["O", 0.4091, 0.481, 0.7559], ["Sc", 0.9923, 0.5974, 0.6106], ["Sc", 0.2869, 0.4586, 0.4783], ["O", 0.2672, 0.5349, 0.2421], ["Sc", 0.5733, 0.5633, 0.5491], ["Ta", 0.698, 0.7001, 0.2913], ["O", 0.8468, 0.441, 0.8699], ["N", 0.3792, 0.9586, 0.8144], ["O", 0.5978, 0.5099, 0.6216], ["O", 0.3568, 0.4526, 0.5605], ["O", 0.1396, 0.5389, 0.566], ["O", 0.1162, 0.9629, 0.6165], ["O", 0.0099, 0.8554, 0.3664], ["Sc", 0.9749, 0.5406, 0.7345], ["O", 0.6016, 0.8959, 0.7157], ["O", 0.7434, 0.1681, 0.8485], ["Sc", 0.6949, 0.3254, 0.5356], ["O", 0.1865, 0.4347, 0.6887], ["Sc", 0.6051, 0.5097, 0.4249], ["O", 0.4032, 0.3417, 0.3054], ["Sc", 0.3914, 0.532, 0.3052], ["Sc", 0.4157, 0.2268, 0.4643], ["O", 0.7998, 0.1412, 0.6699], ["Ta", 0.4133, 0.1141, 0.7725], ["Sc", 0.6829, 0.1033, 0.4507], ["Sc", 0.4309, 0.445, 0.6666], ["Sc", 0.2297, 0.8073, 0.7497], ["O", 0.6142, 0.9207, 0.4861], ["Sc", 0.7295, 0.1665, 0.3049], ["O", 0.3326, 0.658, 0.4576], ["O", 0.811, 0.8905, 0.2961], ["O", 0.5521, 0.6314, 0.245], ["O", 0.5818, 0.4095, 0.5012], ["O", 0.4041, 0.702, 0.3475], ["Sc", 0.9079, 0.8287, 0.6174], ["Ta", 0.5282, 0.2746, 0.3209], ["O", 0.0909, 0.4421, 0.4425], ["O", 0.7902, 0.8822, 0.413], ["Sc", 0.7372, 0.3319, 0.8048], ["N", 0.0313, 0.142, 0.3967], ["O", 0.8062, 0.2182, 0.5181], ["O", 0.1215, 0.2891, 0.5054], ["Sc", 0.1821, 0.8972, 0.4123], ["O", 0.1953, 0.4057, 0.3371], ["O", 0.8059, 0.5739, 0.4156], ["Sc", 0.8338, 0.9955, 0.7122], ["O", 0.6587, 0.2826, 0.6154], ["O", 0.8041, 0.0222, 0.791], ["O", 0.2571, 0.2525, 0.6593], ["Sc", 0.5788, 0.465, 0.7754], ["O", 0.5357, 0.9542, 0.3958], ["O", 0.1005, 0.6913, 0.4437], ["Sc", 0.0012, 0.3748, 0.5228], ["O", 0.7902, 0.9178, 0.631], ["O", 0.0199, 0.181, 0.7331], ["Ta", 0.4485, 0.9134, 0.3287], ["O", 0.538, 0.288, 0.8157], ["N", 0.7141, 0.3492, 0.2989], ["Ta", 0.9335, 0.9616, 0.3596], ["O", 0.3616, 0.7887, 0.5851], ["O", 0.9596, 0.9145, 0.7071], ["O", 0.5886, 0.6121, 0.3527], ["Sc", 0.0714, 0.4334, 0.272], ["O", 0.9294, 0.2546, 0.2912], ["Sc", 0.2333, 0.2357, 0.3606], ["O", 0.5735, 0.6449, 0.4647], ["O", 0.2549, 0.8173, 0.3527], ["N", 0.1579, 0.691, 0.6733], ["Sc", 0.2535, 0.8771, 0.6324], ["O", 0.0996, 0.0882, 0.3037], ["Sc", 0.9981, 0.3025, 0.3792], ["O", 0.2315, 0.5858, 0.8831], ["Sc", 0.4987, 0.6959, 0.7529], ["O", 0.3764, 0.0348, 0.5835], ["O", 0.6143, 0.0089, 0.5983], ["O", 0.0982, 0.7607, 0.5578], ["Sc", 0.5205, 0.7677, 0.4236], ["O", 0.9197, 0.3491, 0.7646], ["O", 0.4482, 0.6441, 0.6671], ["N", 0.7762, 0.4964, 0.7538], ["O", 0.0372, 0.722, 0.7729], ["Sc", 0.931, 0.6721, 0.4864], ["O", 0.557, 0.1572, 0.4881], ["Sc", 0.5754, 0.8223, 0.6287], ["Sc", 0.9376, 0.2131, 0.8083], ["O", 0.9015, 0.0159, 0.5274], ["Sc", 0.8579, 0.5307, 0.3416], ["O", 0.9198, 0.4665, 0.2317], ["O", 0.8132, 0.7166, 0.5351], ["O", 0.1387, 0.329, 0.829], ["O", 0.0571, 0.9087, 0.4756], ["O", 0.8112, 0.6302, 0.2836], ["Sc", 0.4736, 0.9717, 0.5379], ["Sc", 0.6164, 0.9912, 0.7929], ["O", 0.5249, 0.3594, 0.7063], ["Sc", 0.7113, 0.4507, 0.6667], ["N", 0.3151, 0.9963, 0.705], ["Sc", 0.8642, 0.717, 0.74], ["O", 0.0103, 0.2573, 0.599], ["O", 0.6715, 0.6764, 0.7581], ["Sc", 0.1945, 0.6255, 0.3897], ["O", 0.7926, 0.2019, 0.3847], ["Sc", 0.1998, 0.2695, 0.5808], ["Sc", 0.8242, 0.0925, 0.5848], ["Sc", 0.7455, 0.8379, 0.5007], ["O", 0.0275, 0.5128, 0.3391], ["Sc", 0.9839, 0.3085, 0.6796], ["O", 0.5983, 0.147, 0.747], ["H", 0.9208, 0.5373, 0.2093], ["H", 0.1224, 0.0458, 0.2744], ["H", 0.8265, 0.4172, 0.2529], ["H", 0.3139, 0.5772, 0.208], ["H", 0.1794, 0.4164, 0.8486], ["H", 0.7342, 0.1878, 0.8868], ["H", 0.1359, 0.5461, 0.8907], ["H", 0.8947, 0.5374, 0.8644]]}, "definitions": "The barrier for holes is the channel's valence edge less the insulator's, and that for electrons is the insulator's conduction edge less the channel's. By our own rule, the glass's valence edge passes over one filled level for every 20 anions, which in oxides usually puts it 0.2 to 0.7 eV under the highest, and with nitrogen can put it further. Its conduction edge passes over up to as many empty levels that are spread over fewer than ten atoms.", "run_times": ["r²SCAN and HSE06 on the channel in our DFT code, 2 runs (3 to 12 atoms): 24 to 45 s each on 16 vCPUs (AMD EPYC, Intel Xeon).", "melt, quench and vibrations of the glass with PET-MAD, 6 runs (106 atoms): 2,129 to 2,845 s each on 4 vCPUs (AMD EPYC).", "r²SCAN relaxation of the glass in our DFT code, 6 runs (106 atoms): 129 to 452 s each on 16 vCPUs (AMD EPYC).", "levels of the glass in our DFT code, once with HSE06 and twice with dielectric-dependent PBE0, 6 runs (106 atoms): 219 to 296 s each on 16 vCPUs (AMD EPYC).", "melt and quench of the film with PET-MAD, 16 runs (138 atoms): 1,621 to 3,573 s each on 4 vCPUs (AMD EPYC).", "relaxation of the sheet on the film with PET-MAD and D3, 16 runs (174 atoms): 411 to 830 s each on 4 vCPUs (AMD EPYC).", "r²SCAN+rVV10 relaxation of the stack in our DFT code, 16 runs (174 atoms): 95 to 420 s each on 16 vCPUs (AMD EPYC, Intel Xeon)."]}